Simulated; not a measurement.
{"formula": "K4Al3Si3O12Cl", "space_group": "P-43n", "property": "elastic stiffness", "method": {"name": "r²SCAN, from the stresses under strains of about 1% with the atoms relaxed, at 0 K", "program": "dft", "known_error": "In our tests of r²SCAN on semiconductors and insulators without moments, the bulk modulus was typically 6% from the measured one (167 crystals), and the shear modulus 4%, mostly too high (57)."}, "notes": ["The constants are the independent ones, in Voigt's notation.", "The first three moduli are a polycrystal's, as Hill's means of Reuss's and Voigt's bounds, and they give the sound speeds and the Debye temperature. The hydrostatic bulk modulus is a single crystal's, in the limit of zero pressure. The minimum conductivity is Cahill's estimate of what vibrations alone would carry in the same solid fully disordered, at high temperature, and isn't the crystal's.", "An elastically stable crystal can still have unstable vibrations.", "The remaining notes are on the crystal's structure and ground state.", "The gap in r²SCAN is typically 20 to 30% too narrow, by our tests."], "structure": {"cell": {"a": 9.283}, "sites": [["K", "8e", 0.1878, 0.1878, 0.1878], ["Al", "6c", 0.25, 0.5, 0], ["Si", "6d", 0.25, 0, 0.5], ["O", "24i", 0.0207, 0.3557, 0.6536], ["Cl", "2a", 0, 0, 0]], "relaxed_in": "r²SCAN", "starting_structure": "a calculated one from the Materials Project"}, "values": {"bulk_modulus_GPa": 80.0, "shear_modulus_GPa": 35.5, "young_modulus_GPa": 92.8, "poisson_ratio": 0.31, "elastically_stable": true, "elastic_constants_GPa": {"C11": 117, "C12": 61.4, "C44": 41.6}, "density_g_per_cm3": 2.28, "hydrostatic_bulk_modulus_GPa": 80.0, "bulk_modulus_bounds_GPa": [80.0, 80.0], "shear_modulus_bounds_GPa": [34.9, 36.2], "universal_anisotropy_index": 0.19, "bulk_over_shear_modulus": 2.25, "young_moduli_along_x_y_z_GPa": [75.2, 75.2, 75.2], "linear_compressibilities_along_x_y_z_per_TPa": [4.16, 4.16, 4.16], "longitudinal_sound_speed_km_per_s": 7.48, "transverse_sound_speed_km_per_s": 3.95, "mean_sound_speed_km_per_s": 4.41, "debye_temperature_K": 507, "minimum_lattice_thermal_conductivity_W_per_m_K": 1.3}, "ground_state": {"method": "r²SCAN", "program": "dft", "energy_above_hull_meV_per_atom": 3, "magnetic_order": "none"}, "run_times": {"this_property": ["r²SCAN relaxation in a fixed cell for the elastic constants, 3 runs (46 atoms, 32 k-points): from 38 s (4 steps) to 63 s (6 steps) on 16 vCPUs (AMD EPYC), summing to 2.5 min."]}}